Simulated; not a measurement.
{"formula": "In3Te4", "space_group": "R-3m", "property": "dilute substitutional solute", "of": {"solute": "Si"}, "method": {"name": "r²SCAN+rVV10 supercell, relaxed in a fixed cell and corrected for its strain", "program": "dft", "known_error": "In pure non-magnetic metals, plain r²SCAN missed 22 measured heats of solution by 0.13 eV on average and up to 0.5, 32 changes of volume by 0.6 Å³ and up to 3.8, with transition metals' the worst, and 18 bindings with a vacancy by 0.07 eV and up to 0.2, and all three heats at saturation were 0.3 to 0.7 eV too high; no compound was checked."}, "notes": ["One atom of Si took the place of one of In or Te in a supercell of 49 atoms that repeats every 11.3 Å, and the atoms were relaxed in the fixed cell. Each of four unlike sites was calculated.", "An element's sites are numbered in the order in which the structure lists them.", "The values leave out spin–orbit coupling."], "structure": {"cell": {"a": 4.279, "c": 41.023}, "sites": [["In", "3a", 0, 0, 0], ["In", "6c", 0, 0, 0.4257], ["Te", "6c", 0, 0, 0.1279], ["Te", "6c", 0, 0, 0.2907]], "relaxed_in": "r²SCAN+rVV10", "starting_structure": "a calculated one from the Materials Project"}, "values": {"replaces": "In", "site": ["In", "6c", 0, 0, 0.4257], "heat_of_solution_from_its_element_eV": 0.65, "chemical_potential_of_the_replaced_atom_for_that_heat_from_its_element_eV": -0.52, "heat_of_solution_at_saturation_eV": 0.65, "change_of_volume_Å3_per_solute_atom": -10.6}, "ground_state": {"method": "r²SCAN+rVV10", "program": "dft", "energy_above_hull_meV_per_atom": 23, "magnetic_order": "none"}, "notes_on_the_results": {"notes": ["Its heat of solution on In2 is 0.65 eV, counted from Si (space group Fd-3m). By these energies the host lies above a mixture of other phases, and so can't grow in equilibrium. The conditions that those would set stand in for its growth, with a chemical potential, counted from the element at 0 K, of −0.52 eV for In. The heat would be 0.98 eV on In1, 1.67 eV on Te2 and 2.08 eV on Te1. None of the compounds of Si that were calculated would form first in that growth, so the heat at saturation is the same. The higher the heat at saturation, the less dissolves. The host lies 23 meV per atom above its competing phases of other formulas, and is taken as level with them for the chemical potentials, which is a convention: setting them by the host and some of those phases could move a heat by many times that much.", "With the Si on In2, relaxing moves the nearest atoms: 6 Te by between 0.18 Å inwards and 0.04 Å outwards. The Si ends 0.05 Å off the site, and as nearest neighbours has 6 Te at 2.66 to 3.28 Å. By the cell's stress and the host's bulk modulus, each atom of Si would shrink the crystal by 10.6 Å³, or 34% of a mean atom's volume. This state has no moments, and no run started with one on the solute.", "On In1 the Si would change the volume by −8.3 Å³, and has 6 Te at 2.90 Å. On Te2 it would change the volume by −11.6 Å³, and has 6 In at 2.79 to 2.90 Å. On Te1 it would change the volume by −1.6 Å³, ends 0.62 Å off the site, and has 3 In at 2.60 Å.", "No site between the atoms was calculated. Each cell was relaxed again after the Si had been pushed 0.3 Å off its place, so that no symmetry could hold it. That gained no more than 0.02 eV. A lower form may still have been missed. Zero-point motion and the entropy of vibrations are left out."]}, "run_times": {"this_property": ["Choice of a supercell: 3 s on 16 vCPUs (Intel Xeon).", "r²SCAN+rVV10 single point (7 atoms, 700 k-points): 28 s on 16 vCPUs (AMD EPYC).", "r²SCAN+rVV10 single point, 7 runs: from 28 s (7 atoms, 700 k-points) to 4.6 min (49 atoms, 100 k-points) on 16 vCPUs, summing to 19 min.", "r²SCAN+rVV10 relaxation in a fixed cell, 13 runs (49 atoms, 18 k-points): from 45 s (4 steps) to 2.1 min (7 steps) on 16 vCPUs (AMD EPYC), summing to 19 min.", "Together these used 10 vCPU-hours.", "Its runs, timed or not, include those on the perfect crystal, but not any shared ones behind its elements' energies and its competing phases."]}}